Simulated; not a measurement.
{"formula": "YZrRhCu", "space_group": "F-43m", "property": "plasma frequency and Fermi velocity", "method": {"name": "r²SCAN", "program": "The DFT code and BoltzTraP2 26.3.1", "known_error": "In our tests on 28 metals, its plasma frequencies missed the measured ones by 13% in the median and were mostly too high, most of all in the magnets Fe and FeSn, at 1.7 and 2.6 times the measured."}, "notes": ["BoltzTraP2 interpolated the bands from 220 irreducible k-points. The sums over the Fermi surface are at 300 K, without spin–orbit coupling. The plasma frequency is Drude's, unscreened. All electrons are taken to have one mean free path λ, which isn't calculated. Correlations that make electrons heavier are left out."], "values": {"plasma_frequency_eV": 4.71, "rms_fermi_velocity_1e5_m_per_s": 4.61, "resistivity_times_mean_free_path_1e-16_ohm_m2": 10.6}, "structure": {"cell": {"a": 6.707}, "sites": [["Y", "4a", 0, 0, 0], ["Zr", "4b", 0.5, 0.5, 0.5], ["Rh", "4c", 0.25, 0.25, 0.25], ["Cu", "4d", 0.75, 0.75, 0.75]], "relaxed_in": "r²SCAN", "starting_structure": "a calculated one from the Alexandria database"}, "ground_state": {"method": "r²SCAN", "program": "dft", "energy_above_hull_meV_per_atom": 106, "magnetic_order": "none"}, "notes_on_the_results": {"notes": ["On their own k-mesh, these sums have 0.75 states per eV and atom at the Fermi level."]}, "run_times": {"this_property": ["r²SCAN single point with band energies, 5 runs (4 atoms, 9×9×9 k-mesh): from 7 s (bands at 104 k-points) to 50 s (bands at 320 k-points) on 4 vCPUs, summing to 99 s.", "BoltzTraP2, band interpolation and Boltzmann transport, 3 runs (4 atoms, 4 bands): from 4 s (45 irreducible k-points) to 5 s (220 irreducible k-points) on 4 vCPUs (AMD EPYC), summing to 13 s.", "Together these used 7.5 vCPU-minutes."]}}